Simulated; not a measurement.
{"formula": "ZnIn2Te3Se", "space_group": "P1", "property": "orbital make-up of the electronic states", "method": {"name": "r²SCAN+rVV10, with Löwdin's projections of the states", "program": "our DFT code", "known_error": "In our tests on 61 crystals, our DFT code and VASP agreed within 0.05 eV on a centre and 1 point on a share nine times in ten, but another choice of orbitals often changes a share by 10 to 60% of itself, and typically moves a centre by 0.1 eV, or by 0.3 for an early metal's d and 0.7 for a metal's p."}, "notes": ["Our DFT code projects the states on free atoms' orbitals, made orthogonal by Löwdin's method, and our own script averages over energy, so counts and shares are approximate.", "A shell's centre is the mean energy of the middle 80% of its filled states, over all its element's atoms, and its marks are the means around their 10% and 90% points. Its count includes its share of the bonds, so a formally empty shell has one too.", "In our tests against measurement (in arXiv:1505.05245 and arXiv:2007.11150), r²SCAN put the d states of Zn and Cd 1.6 to 3.2 eV too high.", "Energies are from the valence-band top, and states are counted down to −17 eV. A shell may have gaps between its marks, so its centre is a mean and needn't be a level. Weight in a distant band can pull a mark far out, and the centre too.", "The shares of the highest filled and the lowest empty state are means over any states that are degenerate with them. Those within 0.3 eV can differ, since a flatter band nearby can outweigh that state.", "The rest of the states lies in shells that aren't named, such as most elements' outer s, or in no orbital, as between the atoms. Most metals' empty p shells aren't projected on, so their neighbours' counts and shares take in part of that weight.", "These states are calculated without spin–orbit coupling, which would split In 5p, Se 4p and Te 5p.", "The remaining notes are on the crystal's structure and ground state.", "The gap in r²SCAN+rVV10 is typically 20 to 30% too narrow, by our tests.", "With spin–orbit coupling a gap in r²SCAN+rVV10 is usually too narrow, so it needn't be nearer the real one than the gap without."], "structure": {"cell": {"a": 6.047, "b": 6.06, "c": 7.409, "alpha": 65.96, "beta": 65.98, "gamma": 89.43}, "sites": [["Zn", "1a", 0, 0, 0], ["In", "1a", 0.2355, 0.7572, 0.4841], ["In", "1a", 0.4818, 0.5195, 0.9975], ["Te", "1a", 0.393, 0.3567, 0.7263], ["Te", "1a", 0.6425, 0.1416, 0.2621], ["Te", "1a", 0.8585, 0.9348, 0.7283], ["Se", "1a", 0.0877, 0.6283, 0.247]], "relaxed_in": "r²SCAN+rVV10", "starting_structure": "a calculated one from the Open Quantum Materials Database"}, "values": {"filled_shells": {"Zn 3d": {"electrons_per_atom": 10.0, "centre_eV": -6.81, "lower_mark_eV": -6.9, "upper_mark_eV": -6.7}, "In 5s": {"electrons_per_atom": 1.1, "centre_eV": -5.99, "lower_mark_eV": -11.5, "upper_mark_eV": -3.6}, "In 5p": {"electrons_per_atom": 1.7, "centre_eV": null, "lower_mark_eV": null, "upper_mark_eV": -1.3}, "Te 5s": {"electrons_per_atom": 1.8, "centre_eV": -10.8, "lower_mark_eV": -11.5, "upper_mark_eV": -6.9}, "Te 5p": {"electrons_per_atom": 4.5, "centre_eV": -2.21, "lower_mark_eV": -5.0, "upper_mark_eV": -0.6}, "Se 4p": {"electrons_per_atom": 4.7, "centre_eV": -2.67, "lower_mark_eV": -5.3, "upper_mark_eV": -1.0}}, "shares_within_0.3_eV_of_the_valence_band_top_percent": {"Te 5p": 79, "Se 4p": 11, "In 5p": 3, "Te 5s": 2, "Zn 3d": 1, "the rest": 3}, "shares_within_0.3_eV_of_the_conduction_band_bottom_percent": {"In 5s": 31, "Te 5p": 25, "Se 4p": 9, "In 5p": 9, "Te 5s": 6, "the rest": 20}, "shares_of_the_highest_filled_state_percent": {"Te 5p": 80, "Se 4p": 13, "In 5p": 2, "Te 5s": 2, "Zn 3d": 1, "the rest": 2}, "shares_of_the_lowest_empty_state_percent": {"In 5s": 34, "Te 5p": 22, "Te 5s": 11, "Se 4p": 8, "In 5p": 2, "the rest": 22}}, "ground_state": {"method": "r²SCAN+rVV10", "program": "our DFT code", "energy_above_hull_meV_per_atom": 9, "magnetic_order": "none"}, "notes_on_the_results": {"notes": ["Part of In 5p lies far down, among the s bands, which pull its lower mark down to −11.6 eV, and can pull its centre too, which comes out at −4.58 eV, so neither is given as a value."]}, "run_times": {"this_property": ["Our DFT code, r²SCAN+rVV10 single point with density of states (7 atoms, 100 k-points, 900-point k-mesh for the density of states): 61 s on 16 vCPUs (AMD EPYC)."]}}